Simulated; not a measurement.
{"formula": "Nd2Ni5B4", "space_group": "C2/m", "property": "plasma frequency and Fermi velocity", "method": {"name": "r²SCAN", "program": "Our DFT code and BoltzTraP2 26.3.1", "known_error": "In our tests on 28 metals, its plasma frequencies missed the measured ones by 13% in the median and were mostly too high, most of all in the magnets Fe and FeSn, at 1.7 and 2.6 times the measured."}, "notes": ["BoltzTraP2 interpolated the bands from 1150 irreducible k-points. The sums over the Fermi surface are at 300 K, without spin–orbit coupling. The plasma frequency is Drude's, unscreened. All electrons are taken to have one mean free path λ, which isn't calculated. Correlations that make electrons heavier are left out.", "The remaining notes are on the crystal's structure and ground state.", "Nd is calculated as trivalent, with its 4f electrons held in the core, so their moment and levels are left out. Its PAW file is pslibrary's, regenerated with an added f projector that was set by agreement with VASP."], "structure": {"cell": {"a": 9.743, "b": 5.074, "c": 6.748, "beta": 125.68}, "sites": [["Nd", "4i", 0.2744, 0, 0.8508], ["Ni", "2a", 0, 0, 0], ["Ni", "8j", 0.0756, 0.2529, 0.3726], ["B", "4i", 0.221, 0, 0.3404], ["B", "4i", 0.4011, 0, 0.3598]], "relaxed_in": "r²SCAN", "starting_structure": "a measured one from the Crystallography Open Database"}, "values": {"plasma_frequency_eV": 3.04, "rms_fermi_velocity_1e5_m_per_s": 3.07, "resistivity_times_mean_free_path_1e-16_ohm_m2": 17.8, "lowest_plasma_frequency_eV": 2.27, "highest_plasma_frequency_eV": 3.66, "resistivity_times_mean_free_path_along_best_axis_1e-16_ohm_m2": 13.3, "resistivity_times_mean_free_path_along_worst_axis_1e-16_ohm_m2": 29.0}, "ground_state": {"method": "r²SCAN", "program": "our DFT code", "energy_above_hull_meV_per_atom": 3, "magnetic_order_without_4f_moments": "none"}, "notes_on_the_results": {"notes": ["The plasma frequency is 3.66 eV at 6° from a, 3.03 along b and 2.27 at 6° from the normal to the ab plane, with a root mean square of 3.04. On their own k-mesh, these sums have 0.46 states per eV and atom at the Fermi level.", "The resistivity times λ is 13.3 × 10⁻¹⁶ Ω m² at 12° from a, 17.0 along b and 29.0 at 12° from the normal to the ab plane, with a harmonic mean of 17.8."]}, "run_times": {"this_property": ["Our DFT code, r²SCAN single point with band energies, 5 runs (11 atoms, 320 k-points): from 12 s (bands at 160 k-points) to 25 s (bands at 1,150 k-points) on 16 vCPUs, summing to 90 s.", "BoltzTraP2, band interpolation and Boltzmann transport, 3 runs (11 atoms, 6 bands): from 3 s (160 irreducible k-points) to 6 s (1,150 irreducible k-points) on 4 vCPUs (Intel Xeon), summing to 12 s.", "Together these used 25 vCPU-minutes."]}}